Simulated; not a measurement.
{"formula": "RuZnSb6", "space_group": "C2/m", "property": "Bader charges", "method": {"name": "r²SCAN+rVV10, with Bader's analysis of the density", "program": "our DFT code", "known_error": "In our tests on over 100 crystals, our DFT code's and VASP's mean charges of an element differed by 0.01 e in the median, and by about 0.3 e at most, in perchlorates, where our DFT code's match a calculation with all the electrons."}, "notes": ["Sites are numbered by element in the order of the structure's list, and are given only where an element's atoms differ by 0.05 e or more.", "A Bader charge is not an oxidation state: in a salt it's usually smaller, and in an alloy it also counts how the atoms share the space.", "Our own script averages the atoms' charges, and gives any maximum of the density on a bond between two like atoms of a non-metal or metalloid to those atoms.", "Electrons between the atoms, as in an electride, count as an atom's unless the density has a maximum there.", "The values leave out spin–orbit coupling."], "values": {"mean_charges_e": {"Ru": -0.49, "Zn": 0.22, "Sb": 0.04}, "charges_of_unlike_sites_e": {"Sb1": -0.13, "Sb2": 0.22, "Sb3": 0.05, "Sb4": 0.04}, "mean_basin_volumes_Å3": {"Ru": 19.8, "Zn": 16.0, "Sb": 28.8}}, "structure": {"cell": {"a": 13.354, "b": 9.365, "c": 9.475, "beta": 134.7}, "sites": [["Ru", "4e", 0.25, 0.25, 0], ["Zn", "4f", 0.25, 0.25, 0.5], ["Sb", "4i", 0.1423, 0, 0.2923], ["Sb", "4i", 0.169, 0, 0.0166], ["Sb", "8j", 0.0096, 0.3463, 0.8555], ["Sb", "8j", 0.1509, 0.156, 0.6613]], "relaxed_in": "r²SCAN+rVV10", "starting_structure": "a calculated one from the Alexandria database"}, "ground_state": {"method": "r²SCAN+rVV10", "program": "our DFT code", "energy_above_hull_meV_per_atom": 95, "magnetic_order": "none"}, "run_times": {"this_property": ["Our DFT code, r²SCAN+rVV10 single point with Bader charges (16 atoms, 6×6×6 k-mesh): 68 s on 16 vCPUs (Intel Xeon)."]}}